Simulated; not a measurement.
{"formula": "Tl2Ge3Cl8", "space_group": "C2/m", "property": "Bader charges", "method": {"name": "r²SCAN+rVV10, with Bader's analysis of the density", "program": "our DFT code", "known_error": "In our tests on over 100 crystals, our DFT code's and VASP's mean charges of an element differed by 0.01 e in the median, and by about 0.3 e at most, in perchlorates, where our DFT code's match a calculation with all the electrons."}, "notes": ["Sites are numbered by element in the order of the structure's list, and are given only where an element's atoms differ by 0.05 e or more.", "A Bader charge is not an oxidation state: in a salt it's usually smaller, and in an alloy it also counts how the atoms share the space.", "Our own script averages the atoms' charges, and gives any maximum of the density on a bond between two like atoms of a non-metal or metalloid to those atoms.", "The values leave out spin–orbit coupling.", "The remaining notes are on the crystal's structure and ground state.", "Without spin–orbit coupling, the gap in r²SCAN+rVV10 of a halide of Tl or Pb is typically about 10% too narrow."], "structure": {"cell": {"a": 15.072, "b": 7.385, "c": 7.064, "beta": 108.13}, "sites": [["Tl", "4i", 0.2595, 0, 0.8103], ["Ge", "2a", 0, 0, 0], ["Ge", "4h", 0, 0.2501, 0.5], ["Cl", "4i", 0.1229, 0, 0.3646], ["Cl", "4i", 0.3982, 0, 0.5494], ["Cl", "8j", 0.0998, 0.2498, 0.8815]], "relaxed_in": "r²SCAN+rVV10", "starting_structure": "a calculated one from the Alexandria database"}, "values": {"mean_charges_e": {"Tl": 0.77, "Ge": 1.18, "Cl": -0.63}, "charges_of_unlike_sites_e": {"Cl1": -0.66, "Cl2": -0.59, "Cl3": -0.64}, "mean_basin_volumes_Å3": {"Tl": 33.0, "Ge": 16.7, "Cl": 31.1}}, "ground_state": {"method": "r²SCAN+rVV10", "program": "our DFT code", "energy_above_hull_meV_per_atom": 90, "magnetic_order": "none"}, "notes_on_the_results": {"notes": ["The basins leave out 2% of the cell, where the density is under 0.001 electrons per bohr³."]}, "run_times": {"this_property": ["Our DFT code, r²SCAN+rVV10 single point with Bader charges (13 atoms, 120 k-points): 13 s on 16 vCPUs (Intel Xeon)."]}}